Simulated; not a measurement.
{"material": "amorphous SiO₂/largely crystalline HfO₂ with an oxide layer of 75% Dy and 25% Nb", "family": "dipole layers between amorphous silica and largely crystalline hafnia", "design": {"dopant": "Dy", "codopant": "Nb", "share": 25}, "added_cations_1e14_per_cm2": {"Dy": 5.44, "Nb": 1.81}, "method": "Learned potentials made this structure. NEP89 quenched the two films, and PET-MAD relaxed them, and then, with every mass set to 25 u, melted the middle of the stack at 5000 K, held it at 3200 K for 4.5 ps, cooled it to 1400 K in 9 ps and then to 100 K, and relaxed it. r²SCAN in our DFT code at 500 eV (PAW, Γ point, dipole correction) then relaxed it for up to 12 steps, towards 0.12 eV/Å. Atoms tagged 0 stayed where the potentials put them, and those tagged 2 moved as one body. The undoped stacks' and crystalline oxides' values were calculated beforehand in our DFT code, with the same PAW files. A threshold shift is the vacuum step of a blank, which is the same stack with a layer of HfO₂, less this stack's. The learned potential is poor for open 4f shells, so it melted Y in place of Dy, and only the DFT relaxation tells the two apart. There Dy is trivalent, with its 4f electrons held in the core, so their levels are left out of the gap.", "check_against_measurements": "This method missed its check: for six elements, differences between mean shifts were 0.32 V off, where 0.25 was allowed and predicting no change gives 0.44. That supports a large change's direction, and not its size. The other quantities are unchecked. Measured with Dy alone, in other stacks: about −0.25 V from a 1 nm cap, of which an unknown share reached the interface (Van Elshocht et al., Journal of Vacuum Science and Technology B 27, 209, 2009). No measured shift was compared for Nb.", "limits": "There is no silicon channel, gate metal or fixed charge, and the layer was put at the interface by hand. The potentials have no explicit long-range electrostatics. PET-MAD's energies favour large dipoles more than r²SCAN's do, so it probably exaggerates differences between layers. The slab's free faces can set its gap. The melt's height is fixed by an assumed volume for each oxide, which the added thickness mostly repeats.", "note": "This is one small glass. Its step scatters from glass to glass by 0.6 to 1.2 V, depending on the layer, so only the mean of many is a prediction. A state's shares are as our DFT code divides it among the atoms, and another division would give other shares.", "caution": "Some of these results are doubtful; see the notes after them.", "zero_of_the_shifts": "The blank only adds HfO₂ to HfO₂, which should shift nothing, yet its vacuum step lies 0.26 ± 0.05 V from that of the stack with no layer, for an unknown cause. So the zero of these shifts is unsure by about that much, and those from the blank were mostly more negative than the measured ones.", "threshold_shift_of_all_cells_V": {"mean": -0.32, "standard_error": 0.066, "cells": 128, "mean_from_the_stack_with_no_layer": -0.056}, "r2SCAN": {"vacuum_step_hafnia_less_silica_eV": -0.946, "slab_gap_eV": 3.816, "highest_filled_state_shares": {"O": 0.96, "Si": 0.0, "Hf": 0.04, "Nb": 0.0, "Dy": 0.0}, "lowest_empty_state_shares": {"O": 0.33, "Si": 0.01, "Hf": 0.04, "Nb": 0.59, "Dy": 0.03}, "threshold_shift_V": -0.02, "largest_force_left_eV_per_angstrom": 0.095, "dopants": {"Dy": {"effective_coordination_number": 4.93, "oxygen_bond_angstrom": 2.276, "share_of_its_oxygens_on_Si": 0.44, "share_of_its_oxygens_on_Hf": 0.62}, "Nb": {"effective_coordination_number": 4.81, "oxygen_bond_angstrom": 1.914, "share_of_its_oxygens_on_Si": 0.3, "share_of_its_oxygens_on_Hf": 0.6}}, "Si_O_Si_bridges": 40, "oxygens_on_one_Si": 17, "O_O_bonds": 0}, "HSE06_on_that_structure": {"vacuum_step_hafnia_less_silica_eV": -1.049, "slab_gap_eV": 4.963}, "structure_from_the_learned_potentials": {"cell_angstrom": [10.5, 10.5, 29.0], "elements": "O Si Si Si O O O Si O O O O O O O Si O O Si Si O O Si O O Si O O Si O Si O Si O Si O O O Si O O O O O Si Si O O O Si O O O O Si O O Si O O O O O Si O Si O Si Si Si O O O O Hf O O O Hf Hf O Hf O Hf Hf O O Hf O O O O Hf O O O O Hf Hf O O O Hf O O Hf O O O O Hf O Hf Hf O O Hf Hf Hf O O O O O O O O O Hf O O Hf Hf Hf Hf O O O O Hf O O O O O O Nb O O O Dy Dy O O O O Dy O O O Dy Nb O Dy O Dy", "tags": "0001010110010101001110110111000101111000000100001001010101111010110001011212121111122222121211121222222211212221121212112122121111212212112221111111111111111111111111", "positions_angstrom": [[7.743, 0.365, 5.398], [9.655, 6.299, 8.017], [7.18, 1.645, 6.273], [8.685, 6.286, 11.024], [1.966, 5.513, 5.6], [2.616, 4.091, 9.425], [10.245, 7.582, 7.232], [1.886, 9.092, 10.131], [3.088, 9.697, 11.081], [6.762, 8.245, 5.203], [7.498, 1.3, 7.851], [8.431, 8.018, 11.454], [8.402, 5.485, 7.366], [7.246, 10.015, 12.61], [0.429, 5.288, 7.938], [9.443, 5.646, 14.161], [3.124, 0.401, 6.624], [3.268, 7.054, 7.362], [7.647, 9.667, 16.872], [3.119, 0.727, 11.701], [7.138, 5.893, 10.668], [9.973, 4.476, 5.646], [5.702, 6.637, 10.793], [4.966, 5.929, 12.077], [5.882, 6.712, 7.191], [1.268, 4.065, 13.319], [5.887, 8.215, 11.09], [7.327, 10.081, 9.939], [1.796, 0.036, 7.494], [5.55, 1.588, 6.073], [4.544, 6.226, 7.949], [1.655, 7.561, 10.56], [3.195, 3.532, 8.041], [9.479, 6.706, 9.574], [9.424, 3.151, 11.488], [7.774, 0.716, 17.271], [8.005, 2.728, 12.075], [1.057, 1.199, 8.389], [6.973, 10.341, 8.4], [4.412, 6.795, 5.064], [4.245, 4.676, 7.566], [9.366, 8.758, 5.212], [4.045, 2.17, 8.149], [4.609, 1.269, 11.926], [7.913, 9.271, 5.792], [8.308, 4.665, 5.969], [7.144, 5.593, 5.165], [2.264, 9.379, 8.54], [0.083, 3.201, 12.655], [2.872, 6.86, 5.784], [5.365, 10.351, 8.042], [4.731, 6.435, 9.533], [7.734, 9.245, 7.441], [0.582, 10.089, 10.396], [6.051, 6.814, 5.579], [10.048, 2.112, 10.378], [7.751, 3.126, 5.943], [7.245, 9.116, 11.241], [0.522, 5.235, 14.238], [2.118, 3.202, 14.352], [8.978, 8.952, 16.311], [1.903, 3.441, 7.029], [2.004, 5.123, 12.328], [0.908, 4.65, 6.506], [2.185, 1.647, 10.721], [1.824, 10.332, 14.342], [0.64, 10.018, 6.523], [0.274, 8.526, 6.032], [4.538, 0.976, 7.191], [0.805, 1.169, 9.998], [1.712, 7.989, 5.394], [9.068, 6.12, 12.669], [9.176, 7.798, 19.81], [2.201, 5.858, 22.115], [0.006, 2.226, 19.679], [10.174, 2.362, 21.908], [9.094, 0.661, 19.608], [2.202, 9.358, 22.118], [5.119, 4.737, 19.191], [3.328, 6.327, 16.865], [8.911, 3.22, 18.829], [2.132, 5.611, 19.778], [6.611, 9.496, 15.599], [3.667, 9.357, 23.515], [6.332, 0.614, 22.413], [7.447, 2.365, 22.116], [4.919, 5.863, 21.931], [6.332, 7.612, 22.414], [1.287, 0.882, 15.48], [4.962, 0.611, 23.888], [3.094, 4.095, 16.55], [7.778, 4.114, 23.932], [4.924, 8.621, 18.885], [6.811, 4.425, 20.165], [5.535, 1.448, 15.098], [7.444, 9.363, 22.118], [5.548, 4.024, 14.453], [3.667, 2.356, 23.515], [8.924, 2.362, 23.496], [10.216, 7.612, 23.863], [7.776, 0.615, 23.931], [10.173, 5.861, 21.908], [3.666, 5.857, 23.513], [4.919, 9.362, 21.932], [0.656, 8.966, 17.885], [4.704, 10.316, 16.016], [2.519, 7.606, 23.932], [9.197, 5.866, 17.701], [2.519, 4.107, 23.931], [4.963, 7.608, 23.888], [1.088, 0.607, 22.396], [3.931, 6.538, 19.06], [7.988, 9.326, 20.008], [1.087, 4.107, 22.393], [1.477, 2.184, 18.251], [2.519, 0.606, 23.936], [8.813, 4.106, 16.807], [8.924, 5.861, 23.496], [5.074, 3.149, 16.339], [5.278, 2.712, 18.533], [10.218, 4.109, 23.864], [6.35, 7.9, 20.287], [10.215, 0.612, 23.864], [4.963, 4.11, 23.889], [3.177, 9.556, 19.412], [4.92, 2.364, 21.932], [6.563, 0.548, 20.203], [3.21, 9.624, 14.896], [1.252, 9.273, 19.663], [1.377, 7.432, 20.36], [2.202, 2.356, 22.117], [10.47, 7.401, 16.918], [1.087, 7.608, 22.393], [8.923, 9.361, 23.496], [7.29, 1.863, 18.784], [7.446, 5.862, 22.116], [8.493, 4.606, 14.89], [0.644, 4.216, 20.236], [7.777, 7.612, 23.93], [6.332, 4.113, 22.414], [10.172, 9.362, 21.908], [5.005, 10.481, 17.992], [1.259, 0.704, 20.313], [0.058, 3.307, 16.374], [9.582, 7.029, 14.997], [3.387, 4.022, 19.827], [1.783, 2.6, 16.218], [7.084, 8.9, 18.196], [3.584, 1.612, 16.701], [5.198, 5.167, 17.214], [1.289, 5.432, 10.25], [8.826, 5.675, 19.998], [1.513, 6.063, 17.981], [6.725, 6.926, 14.213], [2.265, 0.718, 13.078], [1.681, 7.186, 15.867], [3.499, 1.435, 19.04], [9.52, 4.67, 10.792], [3.812, 6.424, 14.729], [0.822, 9.13, 13.907], [8.197, 8.55, 14.154], [5.353, 5.782, 13.911], [7.079, 3.184, 16.946], [6.356, 1.647, 13.008], [4.381, 8.097, 17.021], [1.846, 7.213, 13.76]]}, "structure_after_r2SCAN": {"cell_angstrom": [10.5, 10.5, 29.0], "elements": "O Si Si Si O O O Si O O O O O O O Si O O Si Si O O Si O O Si O O Si O Si O Si O Si O O O Si O O O O O Si Si O O O Si O O O O Si O O Si O O O O O Si O Si O Si Si Si O O O O Hf O O O Hf Hf O Hf O Hf Hf O O Hf O O O O Hf O O O O Hf Hf O O O Hf O O Hf O O O O Hf O Hf Hf O O Hf Hf Hf O O O O O O O O O Hf O O Hf Hf Hf Hf O O O O Hf O O O O O O Nb O O O Dy Dy O O O O Dy O O O Dy Nb O Dy O Dy", "tags": "0001010110010101001110110111000101111000000100001001010101111010110001011212121111122222121211121222222211212221121212112122121111212212112221111111111111111111111111", "positions_angstrom": [[7.743, 0.365, 5.398], [9.655, 6.299, 8.017], [7.18, 1.645, 6.273], [8.687, 6.258, 10.971], [1.966, 5.513, 5.6], [2.607, 4.104, 9.412], [10.245, 7.582, 7.232], [1.936, 9.105, 10.138], [3.175, 9.763, 10.988], [6.762, 8.245, 5.203], [7.498, 1.3, 7.851], [8.402, 7.985, 11.466], [8.402, 5.485, 7.366], [7.22, 9.999, 12.587], [0.429, 5.288, 7.938], [9.485, 5.584, 14.073], [3.124, 0.401, 6.624], [3.268, 7.054, 7.362], [7.664, 9.571, 16.769], [3.154, 0.774, 11.637], [7.141, 5.89, 10.584], [9.973, 4.476, 5.646], [5.703, 6.612, 10.77], [4.989, 5.854, 12.032], [5.882, 6.712, 7.191], [1.267, 3.998, 13.238], [5.866, 8.187, 11.091], [7.318, 10.053, 9.931], [1.796, 0.036, 7.494], [5.55, 1.588, 6.073], [4.544, 6.226, 7.949], [1.738, 7.578, 10.609], [3.195, 3.532, 8.041], [9.505, 6.74, 9.565], [9.394, 3.141, 11.389], [7.776, 0.62, 17.173], [7.974, 2.742, 11.985], [1.057, 1.199, 8.389], [6.973, 10.341, 8.4], [4.412, 6.795, 5.064], [4.245, 4.676, 7.566], [9.366, 8.758, 5.212], [4.045, 2.17, 8.149], [4.628, 1.362, 11.827], [7.913, 9.271, 5.792], [8.308, 4.665, 5.969], [7.144, 5.593, 5.165], [2.264, 9.379, 8.54], [0.052, 3.193, 12.556], [2.872, 6.86, 5.784], [5.365, 10.351, 8.042], [4.711, 6.443, 9.525], [7.734, 9.245, 7.441], [0.624, 10.082, 10.416], [6.051, 6.814, 5.579], [10.001, 2.062, 10.318], [7.751, 3.126, 5.943], [7.221, 9.091, 11.233], [0.556, 5.159, 14.187], [2.105, 3.083, 14.234], [9.004, 8.875, 16.209], [1.903, 3.441, 7.029], [2.007, 5.069, 12.265], [0.908, 4.65, 6.506], [2.152, 1.69, 10.72], [1.869, 10.212, 14.222], [0.64, 10.018, 6.523], [0.274, 8.526, 6.032], [4.538, 0.976, 7.191], [0.796, 1.16, 9.993], [1.712, 7.989, 5.394], [9.139, 6.044, 12.572], [9.191, 7.674, 19.701], [2.226, 5.728, 21.985], [0.04, 2.107, 19.545], [10.199, 2.232, 21.778], [9.101, 0.557, 19.5], [2.227, 9.228, 21.988], [5.144, 4.605, 19.056], [3.354, 6.201, 16.739], [8.956, 3.11, 18.705], [2.163, 5.488, 19.65], [6.629, 9.388, 15.504], [3.693, 9.227, 23.385], [6.357, 0.484, 22.283], [7.472, 2.235, 21.986], [4.945, 5.733, 21.801], [6.357, 7.482, 22.284], [1.309, 0.722, 15.384], [4.988, 0.481, 23.758], [3.124, 3.937, 16.421], [7.803, 3.984, 23.802], [4.954, 8.488, 18.769], [6.84, 4.274, 20.027], [5.555, 1.316, 15.018], [7.47, 9.234, 21.988], [5.609, 3.874, 14.332], [3.693, 2.226, 23.385], [8.95, 2.232, 23.366], [10.242, 7.482, 23.733], [7.801, 0.485, 23.801], [10.198, 5.731, 21.778], [3.692, 5.727, 23.383], [4.944, 9.232, 21.802], [0.684, 8.843, 17.779], [4.707, 10.174, 15.909], [2.545, 7.476, 23.801], [9.25, 5.749, 17.576], [2.545, 3.977, 23.801], [4.988, 7.478, 23.758], [1.113, 0.477, 22.266], [3.967, 6.408, 18.944], [8.012, 9.213, 19.89], [1.113, 3.977, 22.263], [1.504, 2.063, 18.121], [2.544, 0.477, 23.806], [8.847, 3.987, 16.695], [8.95, 5.731, 23.366], [5.098, 3.003, 16.224], [5.292, 2.579, 18.404], [10.243, 3.979, 23.734], [6.374, 7.766, 20.164], [10.24, 0.482, 23.734], [4.988, 3.981, 23.759], [3.199, 9.416, 19.28], [4.946, 2.234, 21.802], [6.575, 0.417, 20.08], [3.241, 9.458, 14.748], [1.284, 9.144, 19.549], [1.388, 7.298, 20.23], [2.227, 2.226, 21.987], [10.509, 7.29, 16.794], [1.112, 7.478, 22.263], [8.948, 9.232, 23.366], [7.313, 1.769, 18.689], [7.472, 5.732, 21.986], [8.521, 4.553, 14.796], [0.672, 4.095, 20.102], [7.803, 7.482, 23.8], [6.357, 3.983, 22.284], [10.198, 9.232, 21.778], [5.023, 10.347, 17.875], [1.283, 0.578, 20.184], [0.069, 3.164, 16.239], [9.62, 6.971, 14.889], [3.415, 3.898, 19.692], [1.795, 2.45, 16.093], [7.107, 8.784, 18.081], [3.59, 1.454, 16.588], [5.217, 5.045, 17.079], [1.296, 5.464, 10.229], [8.872, 5.545, 19.871], [1.553, 5.935, 17.85], [6.772, 6.826, 14.108], [2.345, 0.672, 13.03], [1.718, 7.102, 15.75], [3.521, 1.292, 18.898], [9.495, 4.639, 10.66], [3.855, 6.28, 14.638], [0.869, 9.036, 13.734], [8.214, 8.49, 14.066], [5.416, 5.657, 13.846], [7.101, 3.092, 16.842], [6.36, 1.647, 12.949], [4.407, 7.973, 16.902], [1.92, 7.137, 13.645]]}, "notes_on_the_results": {"known_limit": "Where our DFT code holds a lanthanide's 4f shell in the core, it uses pslibrary's PAW files with an added f projector. That projector was set by agreement with VASP, so a repeat in VASP isn't wholly independent. "}, "run_times": ["melt and quench of 2 cells with the learned potential PET-MAD, 64 runs (166 atoms): 2,020 to 5,031 s each on 4 vCPUs (AMD EPYC, Intel Xeon).", "r²SCAN relaxation in our DFT code, 128 runs (166 atoms): 117 to 952 s each on 16 vCPUs (AMD EPYC, Intel Xeon).", "HSE06 single point in our DFT code, 4 runs (166 atoms): 514 to 1,185 s each on 16 vCPUs (AMD EPYC, Intel Xeon)."]}